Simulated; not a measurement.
{"formula": "La2MgPd4As3", "space_group": "P-4m2", "property": "Bader charges", "method": {"name": "r²SCAN, with Bader's analysis of the density", "program": "our DFT code", "known_error": "In our tests on over 100 crystals, our DFT code's and VASP's mean charges of an element differed by 0.01 e in the median, and by about 0.3 e at most, in perchlorates, where our DFT code's match a calculation with all the electrons."}, "notes": ["Sites are numbered by element in the order of the structure's list, and are given only where an element's atoms differ by 0.05 e or more.", "A Bader charge is not an oxidation state: in a salt it's usually smaller, and in an alloy it also counts how the atoms share the space.", "Our own script averages the atoms' charges, and gives any maximum of the density on a bond between two like atoms of a non-metal or metalloid to those atoms.", "Electrons between the atoms, as in an electride, count as an atom's unless the density has a maximum there."], "values": {"mean_charges_e": {"La": 1.6, "Mg": 1.54, "Pd": -0.72, "As": -0.63}, "charges_of_unlike_sites_e": {"Pd1": -0.36, "Pd2": -0.34, "Pd3": -1.08, "As1": -0.77, "As2": -0.56}, "mean_basin_volumes_Å3": {"La": 21.8, "Mg": 6.4, "Pd": 21.2, "As": 21.1}}, "structure": {"cell": {"a": 4.269, "c": 10.867}, "sites": [["La", "2g", 0, 0.5, 0.269], ["Mg", "1a", 0, 0, 0], ["Pd", "1c", 0.5, 0.5, 0.5], ["Pd", "1d", 0, 0, 0.5], ["Pd", "2g", 0, 0.5, 0.8613], ["As", "1b", 0.5, 0.5, 0], ["As", "2g", 0, 0.5, 0.6344]], "relaxed_in": "r²SCAN", "starting_structure": "a calculated one from the Alexandria database"}, "ground_state": {"method": "r²SCAN", "program": "our DFT code", "energy_above_hull_meV_per_atom": 76, "magnetic_order": "none"}, "run_times": {"this_property": ["Our DFT code, r²SCAN single point with Bader charges (10 atoms, 432 k-points): 39 s on 4 vCPUs (AMD EPYC)."]}}